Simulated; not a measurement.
{"formula": "GaAlSb2", "space_group": "P-4m2", "property": "point defect", "of": {"defect": "Gd on Ga's site"}, "method": {"name": "r²SCAN+rVV10 supercell at one k-point, searched from several starting structures in PBEsol, corrected for its size, and set against HSE06's band edges, with the energies of the states that are stable or nearly so from a larger supercell of 96 atoms, with the 4f electrons of Gd held in the core, as many as Gd³⁺ has, but put in the valence for a final correction to the energy", "program": "VASP 6.6.1, with our DFT code for the band edges and the permittivity, and pydefect 0.10.1 for the correction", "known_error": "This sort of defect wasn't checked systematically, but donors' levels deeper than 0.1 eV were 0.4 eV from measured ones on average, and anion vacancies' 0.6 eV; any level at which the 4f shell of Gd gains or loses an electron is missing, and so is any charge that needs one; formation energies were 0.5 eV off for Schottky and Frenkel pairs, nearly all in halides, and a like calculation of neutral oxygen vacancies was 0.8 eV off; those tests had no larger supercell. The correction for Gd's 4f electrons hasn't been checked against measurement."}, "notes": ["Charges from +2 to −4 were calculated, in a supercell of 48 atoms whose images lie 11.5 Å apart. There, at one mean-value k-point, away from Γ, VASP relaxed 30 defect structures with PBEsol, and then, with r²SCAN+rVV10, the best at each charge that the defect held. A relaxation stops, often at its first step in the second functional, once it is predicted to gain under 4 meV more in the first or 8 meV in the second, and that gain is counted. One that runs out of steps may have up to 50 meV left. The size correction (after Kumagai and Oba) uses a static permittivity of 13.6.", "The remaining notes are on the crystal's structure and ground state.", "Without spin–orbit coupling, a narrow gap in r²SCAN+rVV10 of a compound of Sb, Te, Hg or Tl can be too wide as well as too narrow.", "With spin–orbit coupling a gap in r²SCAN+rVV10 is usually too narrow, so it needn't be nearer the real one than the gap without."], "caution": "Some of these results are doubtful; see the notes after them.", "structure": {"cell": {"a": 4.338, "c": 6.129}, "sites": [["Ga", "1a", 0, 0, 0], ["Al", "1c", 0.5, 0.5, 0.5], ["Sb", "2g", 0, 0.5, 0.2487]], "relaxed_in": "r²SCAN+rVV10", "starting_structure": "an ordered model of a disordered alloy, made by putting other elements into a structure from the Materials Project or the Crystallography Open Database and relaxing it with the learned potential PET-OMat"}, "values": {"host_band_gap_eV": 1.1, "stable_charges": [0], "transition_levels": [], "formation_energy_with_fermi_level_at_valence_band_top_eV": {"+2": 2.91, "+1": 2.59, "0": 2.37, "-1": null, "-2": null}, "formation_energy_with_fermi_level_in_mid_gap_eV": 2.37, "growth_for_these_energies": {"favours_the_defect": "most", "chemical_potentials_from_elements_at_0_K_eV": {"Gd": -2.71, "Ga": -0.41}, "in_equilibrium_with": ["solid AlSb from the Materials Project", "solid GdSb from the Materials Project"]}}, "ground_state": {"method": "r²SCAN+rVV10", "program": "our DFT code", "energy_above_hull_meV_per_atom": 4, "magnetic_order": "none"}, "notes_on_the_results": {"notes": ["Aligned by the mean electrostatic potential, HSE06's valence-band top lies 0.17 eV below r²SCAN+rVV10's, and its conduction-band bottom 0.20 eV above r²SCAN+rVV10's, whose gap is 0.73 eV with the supercell's settings. These values leave out spin–orbit coupling, which narrows the ground state's gap by 0.21 eV. Unless it is said below, a deep level stays put while those edges move, so its depth changes by that edge's shift.", "With r²SCAN+rVV10, VASP also relaxed the states that are stable or nearly so in a larger supercell, of 96 atoms whose images lie 15.0 Å apart, and corrected them likewise. That changed their energies by +0.20 eV at +2, +0.16 eV at +1 and −0.04 eV at 0. The results include those changes, while the structures and any other state's energy are the first cell's. Counting from the valence-band top, the first cell alone gave no level in the gap.", "The defect is neutral at every Fermi level, with no level in the gap. No positive state was found to be stable in the gap (though the crossing (+1/0) lies only 0.23 eV inside the valence band). No negative state was found to be stable in the gap (though the crossing (0/−2) lies only 0.20 eV inside the conduction band).", "At a charge of 0, it has 6 Sb at 2.94 to 3.37 Å, 1 Ga at 3.02 Å and 2 Al at 3.08 to 3.12 Å, where Ga had 4 Sb at 2.65 Å, and lies 2.2 Å off the site.", "At a charge of −2 it or the atoms near it can rearrange, but the best such structure that was found misses being stable by 0.41 eV where it comes nearest: it has 1 Ga at 2.86 Å and 4 Sb at 2.99 to 3.05 Å, where Ga had 4 Sb at 2.65 Å, and lies 0.6 Å off the site, and one Ga atom has moved 1.7 Å towards the defect's site.", "These energies put the crystal 4 meV per atom above its competing phases of other formulas, which is within the functional's error, so it is taken as level with them, which narrows the chemical potentials' range or fixes them.", "At a charge of −4 at least one starting structure didn't settle, or rearranged the whole cell, and is left out. The 4f electrons of Gd are held in the core, so any band edge, level or trapping that they would bring is left out. But the competing phases have those electrons in the valence. So VASP repeated the finished first supercell that way at a charge of 0, with the atoms held and seven more unpaired electrons, and likewise the ferromagnetic metal. That moved the formation energy by +0.14 eV at 0, which the energies here include. The change at 0 is taken to hold at charges of +2 and +1 too, where Gd's own state is much the same. The change wasn't calculated at charges of −1, −2, −3 and −4, where Gd's share of the defect's electrons, or of their spin, may differ. An energy or a crossing that is quoted there borrows another charge's change. That matters most where Gd has an unpaired electron, which may gain a few tenths of an eV by aligning with the 4f spin. Each charge's spin and structure were chosen with the 4f electrons still in the core.", "With the Fermi level at the valence-band top, the formation energy is roughly 3.93 eV at a charge of −1, roughly 4.97 eV at −2, roughly 7.05 eV at −3 and roughly 9.26 eV at −4. By these runs those charges are never stable, and in a larger cell the defect may not keep them.", "At a charge of +2, +1 and −1, where it isn't stable, the last carriers may be the band's own, which only so small a cell holds near the defect. At a charge of 0 it has moved so far that it is really an interstitial beside a vacancy. An electron that might trap itself beside it wasn't sought. Only the nearest neighbours are listed, so longer bonds may be left out.", "Another form of this crystal is 1 meV per atom lower, so this one may be unstable to a distortion that this supercell can't hold."]}, "run_times": {"this_property": ["Our DFT code, r²SCAN single point, 2 runs (4 atoms): 5 s (72 k-points) and 13 s (360 k-points) on 4 vCPUs.", "Our DFT code, r²SCAN single point with band energies, 5 runs (4 atoms, 245 k-points): from 7 s (bands at 7 k-points) to 17 s (bands at 100 k-points) on 4 vCPUs, summing to 53 s.", "Our DFT code, HSE06 single point with band energies (4 atoms, 108 k-points, bands at 2 k-points): 31 s on 16 vCPUs (Intel Xeon).", "Our DFT code, r²SCAN DFPT Γ-point phonons, permittivity and Born charges with their ground state (4 atoms, 245 k-points, 1,568-point k-mesh for the density and further k-points of its own for the field's response): 66 s on 16 vCPUs (Intel Xeon).", "pydefect, finite-size charge corrections, 34 runs: 2 to 3 s each on 4 vCPUs, summing to 73 s.", "Its runs, timed or not, include those on the perfect crystal, and any on an element, but not those behind its hull of competing phases."]}}